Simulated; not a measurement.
{"formula": "AgPd2F6", "space_group": "P4_2/mnm", "property": "orbital make-up of the electronic states", "method": {"name": "r²SCAN, with Löwdin's projections of the states", "program": "our DFT code", "known_error": "In our tests on 61 crystals, our DFT code and VASP agreed within 0.05 eV on a centre and 1 point on a share nine times in ten, but another choice of orbitals often changes a share by 10 to 60% of itself, and typically moves a centre by 0.1 eV, or by 0.3 for an early metal's d and 0.7 for a metal's p."}, "notes": ["Our DFT code projects the states on free atoms' orbitals, made orthogonal by Löwdin's method, and our own script averages over energy, so counts and shares are approximate.", "A shell's centre is the mean energy of the middle 80% of its filled states, over all its element's atoms, and its marks are the means around their 10% and 90% points. Its count includes its share of the bonds, so a formally empty shell has one too.", "What a shell has below the lowest energy that is counted, as in the 2s bands of N, O and F, is left out, so its count can be short.", "Energies are from the valence-band top, and states are counted down to −12 eV. A shell may have gaps between its marks, so its centre is a mean and needn't be a level. Weight in a distant band can pull a mark far out, and the centre too.", "The shares of the highest filled and the lowest empty state are means over any states that are degenerate with them. Those within 0.3 eV can differ, since a flatter band nearby can outweigh that state.", "The rest of the states lies in shells that aren't named, such as most elements' outer s, or in no orbital, as between the atoms. Most metals' empty p shells aren't projected on, so their neighbours' counts and shares take in part of that weight.", "The remaining notes are on the crystal's structure and ground state.", "r²SCAN can choose the wrong magnetic order, or give one to a crystal that really has none."], "caution": "The crystal's structure or ground state is in some doubt; see the notes after the results.", "values": {"filled_shells": {"Ag 4d": {"electrons_per_atom": 9.8, "centre_eV": -1.33, "lower_mark_eV": -3.5, "upper_mark_eV": -0.3}, "Pd 4d": {"electrons_per_atom": 8.2, "centre_eV": -2.59, "lower_mark_eV": -6.1, "upper_mark_eV": -0.9}, "F 2p": {"electrons_per_atom": 5.6, "centre_eV": -4.62, "lower_mark_eV": -6.3, "upper_mark_eV": -2.0}}, "shares_within_0.3_eV_of_the_valence_band_top_percent": {"Ag 4d": 52, "F 2p": 27, "Pd 4d": 18, "the rest": 2}, "shares_within_0.3_eV_of_the_conduction_band_bottom_percent": {"Pd 4d": 49, "F 2p": 35, "Ag 4d": 12, "the rest": 5}, "shares_of_the_highest_filled_state_percent": {"Ag 4d": 53, "F 2p": 31, "Pd 4d": 14, "the rest": 2}, "shares_of_the_lowest_empty_state_percent": {"Pd 4d": 46, "F 2p": 29, "Ag 4d": 19, "the rest": 6}}, "structure": {"cell": {"a": 4.992, "c": 10.284}, "sites": [["Ag", "2a", 0, 0, 0], ["Pd", "4e", 0, 0, 0.3314], ["F", "4f", 0.3199, 0.3199, 0], ["F", "8j", 0.2903, 0.2903, 0.3218]], "relaxed_in": "r²SCAN", "starting_structure": "a calculated one from the Alexandria database"}, "ground_state": {"method": "r²SCAN", "program": "our DFT code", "energy_above_hull_meV_per_atom": 42, "magnetic_order": "antiferromagnetic"}, "notes_on_the_results": {"notes": ["The remaining notes are on the crystal's structure and ground state.", "In its magnetic order, a distortion shifts atoms by up to 0.07 Å, which is averaged out in the structure that is given.", "Without a U, the gap in r²SCAN of a compound with moments on an open d shell can be several times too narrow."]}, "run_times": {"this_property": ["Our DFT code, r²SCAN single point with density of states (36 atoms, 5×5×5 k-mesh, 9×9×9 k-mesh for the density of states, spin-polarised): 6.0 min on 16 vCPUs (AMD EPYC)."]}}